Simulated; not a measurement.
{"material": "amorphous SiO₂/largely crystalline HfO₂ with an oxide layer of Nd, at 3.6×10¹⁴ cations/cm²", "family": "thinner and thicker dipole layers between amorphous silica and largely crystalline hafnia", "design": {"dopant": "Nd", "codopant": null, "share": 50, "cations": 4}, "added_cations_1e14_per_cm2": {"Nd": 3.63}, "method": "Learned potentials made this structure. NEP89 quenched the two films, and PET-MAD relaxed them, and then, with every mass set to 25 u, melted the middle of the stack at 5000 K, held it at 3200 K for 4.5 ps, cooled it to 1400 K in 9 ps and then to 100 K, and relaxed it. r²SCAN in our DFT code at 500 eV (PAW, Γ point, dipole correction) then relaxed it for up to 12 steps, towards 0.12 eV/Å. Atoms tagged 0 stayed where the potentials put them, and those tagged 2 moved as one body. The undoped stacks' and crystalline oxides' values were calculated beforehand in our DFT code, with the same PAW files. A threshold shift is the vacuum step of a blank, which is the same stack with a layer of HfO₂, less this stack's. The learned potential is poor for open 4f shells, so it melted La in place of Nd, and only the DFT relaxation tells the two apart. There Nd is trivalent, with its 4f electrons held in the core, so their levels are left out of the gap. The blank's layer has as many cations as this one. What HSE06 adds to the blank is taken from a blank with eight. No cell was tested for whether bonds still join the silica to the hafnia.", "check_against_measurements": "At this dose the method failed its check. With La, Al and Y, mean shifts from the blank were 0.165 V off, where predicting no shift gives 0.166, though the three came out in the measured order. From the stack with no layer, which wasn't the check's zero, they were 0.05 V off. The measured values were interpolated or scaled from other doses, and the other elements and quantities are unchecked at this one. No measured shift was compared for Nd.", "limits": "There is no silicon channel, gate metal or fixed charge, and the layer was put at the interface by hand. The potentials have no explicit long-range electrostatics. PET-MAD's energies favour large dipoles more than r²SCAN's do, so it probably exaggerates differences between layers. The slab's free faces can set its gap. The melt's height is fixed by an assumed volume for each oxide, which the added thickness mostly repeats.", "note": "This is one small glass. Its step scatters from glass to glass by 0.6 to 1.2 V, depending on the layer, so only the mean of many is a prediction. A state's shares are as our DFT code divides it among the atoms, and another division would give other shares.", "caution": "Some of these results are doubtful; see the notes after them.", "zero_of_the_shifts": "The blank only adds HfO₂ to HfO₂, which should shift nothing, yet its vacuum step lies 0.21 ± 0.05 V from that of the stack with no layer, for an unknown cause. So the zero of these shifts is unsure by about that much, and those from the blank were mostly more negative than the measured ones.", "threshold_shift_of_all_cells_V": {"mean": -0.3, "standard_error": 0.073, "cells": 127, "mean_from_the_stack_with_no_layer": -0.086}, "r2SCAN": {"vacuum_step_hafnia_less_silica_eV": -2.039, "slab_gap_eV": 4.16, "highest_filled_state_shares": {"O": 0.94, "Si": 0.03, "Hf": 0.0, "Nd": 0.02}, "lowest_empty_state_shares": {"O": 0.4, "Si": 0.0, "Hf": 0.6, "Nd": 0.0}, "threshold_shift_V": 0.164, "largest_force_left_eV_per_angstrom": 0.104, "dopants": {"Nd": {"effective_coordination_number": 5.18, "oxygen_bond_angstrom": 2.386, "share_of_its_oxygens_on_Si": 0.67, "share_of_its_oxygens_on_Hf": 0.44}}, "Si_O_Si_bridges": 41, "oxygens_on_one_Si": 13, "O_O_bonds": 0}, "structure_from_the_learned_potentials": {"cell_angstrom": [10.5, 10.5, 28.0], "elements": "O Si Si Si O O O Si O O O Si Si O Si O Si Si Si O Si O O Si O O O Si Si O O O O O Si O O Si O O Si O O O O Si O O Si O O O O Si O Si O O O Si Si O O Si O O O O O O O O Hf O O Hf O O O O Hf O O Hf Hf O Hf O O O Hf O Hf O O O O O Hf O Hf O O O Hf O O Hf O O Hf Hf O O Hf O O O O Hf Hf O O O O Hf O Hf O O Hf O O O Hf O O O Hf O Hf O O Hf O Nd O O O O O Nd Nd Nd", "tags": "1110001111100100011011100101100111000101100000110010101100000111001000012121221112122112221111122121211122121111212222112211112222121122222211211111111111", "positions_angstrom": [[3.778, 5.669, 11.847], [4.357, 5.895, 10.388], [6.324, 7.449, 9.15], [1.159, 3.825, 5.949], [6.919, 7.622, 5.965], [6.469, 1.469, 6.186], [10.274, 4.221, 9.925], [9.158, 3.91, 11.048], [1.651, 0.85, 12.888], [9.787, 0.917, 9.961], [3.865, 9.368, 11.4], [8.874, 3.632, 6.274], [10.361, 4.846, 8.45], [3.837, 10.26, 13.847], [3.841, 4.795, 5.753], [1.033, 4.197, 7.536], [7.846, 0.888, 6.864], [8.187, 1.172, 9.956], [4.103, 8.873, 9.862], [4.77, 3.497, 5.354], [7.497, 5.456, 12.921], [9.911, 9.794, 12.669], [0.094, 3.888, 15.092], [8.081, 8.376, 6.849], [1.217, 0.791, 8.186], [8.325, 5.218, 11.493], [1.856, 8.238, 7.367], [5.322, 10.221, 14.774], [0.446, 10.488, 9.36], [8.982, 2.022, 6.568], [10.392, 9.069, 8.818], [6.278, 4.349, 12.939], [5.69, 8.818, 9.717], [5.006, 5.388, 15.569], [2.26, 1.358, 7.083], [3.602, 4.779, 7.352], [3.718, 9.927, 8.576], [9.413, 3.544, 14.009], [2.317, 4.683, 5.161], [8.117, 2.786, 10.443], [3.064, 1.32, 13.545], [7.567, 8.204, 8.408], [1.594, 2.268, 5.934], [10.159, 4.002, 5.323], [4.715, 6.122, 5.431], [6.066, 3.047, 6.237], [3.594, 7.293, 9.765], [7.326, 0.513, 11.119], [0.318, 7.854, 7.842], [0.245, 6.421, 8.616], [1.323, 10.1, 10.666], [8.157, 9.908, 6.307], [2.645, 2.154, 14.829], [4.162, 3.597, 8.294], [9.876, 3.374, 12.421], [3.408, 8.869, 12.856], [7.372, 3.883, 5.713], [3.384, 2.216, 7.895], [7.768, 0.681, 8.449], [3.17, 9.232, 7.2], [5.41, 7.195, 6.441], [4.137, 4.376, 9.717], [5.976, 6.333, 10.322], [0.919, 10.022, 12.244], [5.585, 6.609, 7.956], [2.811, 0.039, 6.307], [4.224, 2.074, 12.724], [9.612, 7.793, 6.721], [8.996, 4.578, 7.597], [4.389, 8.449, 6.509], [5.712, 3.369, 7.809], [4.064, 7.69, 13.674], [4.298, 0.028, 22.411], [1.804, 8.786, 12.902], [5.77, 0.029, 21.026], [3.035, 10.422, 18.735], [3.005, 8.785, 22.783], [8.29, 7.027, 20.831], [4.308, 8.746, 19.085], [7.138, 8.882, 19.249], [5.822, 8.845, 17.753], [8.293, 3.528, 20.833], [7.095, 1.73, 19.139], [4.298, 3.528, 22.413], [6.882, 5.281, 21.317], [2.234, 7.306, 16.949], [0.846, 5.274, 16.371], [5.765, 7.029, 21.024], [0.199, 1.778, 22.834], [0.198, 8.779, 22.836], [6.036, 1.764, 17.218], [1.678, 3.671, 17.178], [8.496, 3.44, 18.677], [7.243, 10.41, 17.12], [1.873, 5.394, 19.174], [3.044, 0.029, 20.825], [5.446, 8.777, 22.839], [1.772, 8.724, 19.149], [9.55, 3.528, 22.414], [4.751, 7.069, 17.375], [1.631, 5.282, 21.312], [2.244, 1.781, 19.171], [9.596, 8.795, 18.549], [10.128, 6.956, 16.749], [1.635, 1.78, 21.31], [0.514, 7.031, 21.021], [7.204, 7.054, 17.231], [6.885, 1.778, 21.319], [4.802, 0.348, 17.918], [2.318, 5.679, 15.039], [3.805, 6.984, 15.538], [8.696, 6.804, 18.448], [5.77, 3.529, 21.027], [7.233, 5.237, 19.133], [1.634, 8.781, 21.309], [0.519, 0.03, 21.02], [0.196, 5.28, 22.836], [5.443, 5.28, 22.839], [9.654, 4.958, 18.123], [2.982, 3.662, 18.693], [9.548, 7.029, 22.413], [8.296, 0.022, 20.833], [4.376, 5.255, 18.916], [9.537, 1.716, 18.15], [5.03, 9.001, 15.786], [8.463, 0.022, 18.703], [3.042, 3.531, 20.829], [9.553, 0.026, 22.413], [8.256, 5.281, 22.787], [8.259, 1.781, 22.788], [0.627, 8.721, 17.211], [3.002, 5.284, 22.783], [5.489, 1.243, 15.312], [1.93, 10.349, 17.067], [6.883, 8.779, 21.317], [3.038, 7.038, 20.827], [0.517, 3.531, 21.021], [3.006, 1.781, 22.782], [4.295, 7.03, 22.412], [5.446, 1.778, 22.839], [3.212, 7.007, 18.796], [8.759, 2.127, 14.406], [8.256, 8.778, 22.789], [5.816, 5.173, 17.493], [10.144, 9.775, 15.853], [6.802, 1.822, 12.838], [8.496, 4.866, 14.104], [7.401, 7.015, 13.265], [6.572, 10.028, 13.797], [4.663, 3.205, 17.575], [7.199, 3.533, 17.124], [0.607, 1.57, 16.032], [3.984, 4.334, 13.569], [8.546, 8.778, 14.137]]}, "structure_after_r2SCAN": {"cell_angstrom": [10.5, 10.5, 28.0], "elements": "O Si Si Si O O O Si O O O Si Si O Si O Si Si Si O Si O O Si O O O Si Si O O O O O Si O O Si O O Si O O O O Si O O Si O O O O Si O Si O O O Si Si O O Si O O O O O O O O Hf O O Hf O O O O Hf O O Hf Hf O Hf O O O Hf O Hf O O O O O Hf O Hf O O O Hf O O Hf O O Hf Hf O O Hf O O O O Hf Hf O O O O Hf O Hf O O Hf O O O Hf O O O Hf O Hf O O Hf O Nd O O O O O Nd Nd Nd", "tags": "1110001111100100011011100101100111000101100000110010101100000111001000012121221112122112221111122121211122121111212222112211112222121122222211211111111111", "positions_angstrom": [[3.798, 5.661, 11.863], [4.37, 5.894, 10.404], [6.332, 7.439, 9.15], [1.159, 3.825, 5.949], [6.919, 7.622, 5.965], [6.469, 1.469, 6.186], [10.301, 4.191, 9.908], [9.197, 3.922, 11.046], [1.692, 0.893, 12.849], [9.805, 0.941, 9.941], [3.87, 9.483, 11.326], [8.874, 3.632, 6.274], [10.361, 4.846, 8.45], [3.906, 10.353, 13.752], [3.841, 4.795, 5.753], [1.033, 4.197, 7.536], [7.846, 0.888, 6.864], [8.206, 1.168, 9.948], [4.12, 8.883, 9.835], [4.77, 3.497, 5.354], [7.58, 5.518, 12.894], [9.96, 9.816, 12.621], [0.138, 3.825, 15.04], [8.081, 8.376, 6.849], [1.217, 0.791, 8.186], [8.391, 5.254, 11.463], [1.856, 8.238, 7.367], [5.418, 10.322, 14.6], [0.448, 10.488, 9.349], [8.982, 2.022, 6.568], [10.392, 9.069, 8.818], [6.38, 4.383, 12.898], [5.705, 8.809, 9.72], [5.209, 5.399, 15.375], [2.26, 1.358, 7.083], [3.602, 4.779, 7.352], [3.718, 9.927, 8.576], [9.413, 3.571, 13.966], [2.317, 4.683, 5.161], [8.13, 2.783, 10.498], [3.146, 1.391, 13.388], [7.567, 8.204, 8.408], [1.594, 2.268, 5.934], [10.159, 4.002, 5.323], [4.715, 6.122, 5.431], [6.066, 3.047, 6.237], [3.607, 7.303, 9.796], [7.35, 0.487, 11.084], [0.318, 7.854, 7.842], [0.245, 6.421, 8.616], [1.344, 10.11, 10.641], [8.157, 9.908, 6.307], [2.788, 2.291, 14.65], [4.162, 3.597, 8.294], [9.945, 3.411, 12.407], [3.469, 8.952, 12.774], [7.372, 3.883, 5.713], [3.384, 2.216, 7.895], [7.768, 0.681, 8.449], [3.17, 9.232, 7.2], [5.41, 7.195, 6.441], [4.149, 4.38, 9.716], [5.992, 6.327, 10.325], [0.966, 10.046, 12.215], [5.585, 6.609, 7.956], [2.811, 0.039, 6.307], [4.305, 2.118, 12.545], [9.612, 7.793, 6.721], [8.996, 4.578, 7.597], [4.389, 8.449, 6.509], [5.712, 3.369, 7.809], [4.219, 7.794, 13.526], [4.634, 0.084, 22.164], [1.873, 8.837, 12.892], [6.106, 0.085, 20.779], [3.32, 10.494, 18.49], [3.342, 8.841, 22.536], [8.626, 7.083, 20.585], [4.59, 8.814, 18.852], [7.438, 8.935, 18.996], [6.086, 8.918, 17.524], [8.63, 3.584, 20.586], [7.418, 1.78, 18.891], [4.634, 3.584, 22.167], [7.218, 5.337, 21.07], [2.533, 7.459, 16.715], [1.012, 5.226, 16.214], [6.101, 7.085, 20.777], [0.535, 1.834, 22.587], [0.535, 8.836, 22.589], [6.322, 1.832, 16.964], [1.902, 3.645, 16.993], [8.779, 3.493, 18.431], [7.51, 10.455, 16.851], [2.168, 5.458, 18.911], [3.381, 0.085, 20.578], [5.782, 8.833, 22.592], [2.066, 8.793, 18.914], [9.886, 3.584, 22.167], [5.049, 7.129, 17.142], [1.968, 5.339, 21.065], [2.539, 1.835, 18.956], [9.891, 8.86, 18.35], [10.415, 7.005, 16.574], [1.971, 1.836, 21.064], [0.85, 7.088, 20.774], [7.5, 7.113, 16.983], [7.221, 1.834, 21.072], [5.104, 0.435, 17.734], [2.536, 5.647, 14.926], [4.023, 7.013, 15.343], [8.978, 6.877, 18.216], [6.106, 3.585, 20.78], [7.539, 5.3, 18.898], [1.97, 8.837, 21.062], [0.855, 0.086, 20.773], [0.533, 5.336, 22.59], [5.78, 5.336, 22.593], [9.954, 5.001, 17.91], [3.268, 3.706, 18.448], [9.884, 7.085, 22.166], [8.632, 0.078, 20.586], [4.66, 5.318, 18.663], [9.833, 1.773, 17.873], [5.184, 9.109, 15.625], [8.751, 0.074, 18.428], [3.379, 3.587, 20.583], [9.889, 0.082, 22.166], [8.592, 5.337, 22.54], [8.595, 1.837, 22.541], [0.888, 8.791, 16.983], [3.339, 5.341, 22.536], [5.614, 1.352, 15.112], [2.171, 10.45, 16.846], [7.22, 8.835, 21.07], [3.374, 7.094, 20.58], [0.854, 3.587, 20.774], [3.342, 1.838, 22.535], [4.631, 7.087, 22.165], [5.783, 1.834, 22.592], [3.495, 7.079, 18.544], [8.621, 2.211, 14.285], [8.592, 8.834, 22.543], [6.096, 5.239, 17.249], [10.318, 9.863, 15.706], [6.811, 1.916, 12.686], [8.597, 4.954, 14.078], [7.491, 7.08, 13.234], [6.651, 10.117, 13.616], [4.947, 3.248, 17.364], [7.478, 3.598, 16.894], [0.833, 1.593, 15.864], [4.11, 4.298, 13.536], [8.554, 8.914, 14.063]]}, "notes_on_the_results": {"known_limit": "Where our DFT code holds a lanthanide's 4f shell in the core, it uses pslibrary's PAW files with an added f projector. That projector was set by agreement with VASP, so a repeat in VASP isn't wholly independent. "}, "run_times": ["melt and quench of 2 cells with the learned potential PET-MAD, 64 runs (154 atoms): 2,499 to 5,071 s each on 4 vCPUs (AMD EPYC, Intel Xeon).", "r²SCAN relaxation in our DFT code, 127 runs (154 atoms): 107 to 627 s each on 16 vCPUs (AMD EPYC, Intel Xeon).", "HSE06 single point in our DFT code, 4 runs (154 atoms): 523 to 857 s each on 16 vCPUs (AMD EPYC, Intel Xeon)."]}